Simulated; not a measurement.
{"material": "amorphous Si₇₉Zr₂₁ oxynitride with 56% N", "family": "silicate glasses and oxynitrides", "design": {"base": "Si", "second": "Zr", "second_percent": 21, "third": null, "third_percent": 0, "fourth": null, "fourth_percent": 0, "nitrogen": 56}, "nominal_atomic_percent": {"N": 34.15, "O": 26.83, "Si": 30.83, "Zr": 8.2}, "method": "One cell of this glass, which learned potentials quenched from the melt and DFT then relaxed. One cell's values scatter about the glass's. Springs kept the hot anions from pairing. So fast a quench leaves more disorder than a real glass has, and the composition may really crystallise or unmix. VASP then calculated the cells in r²SCAN+rVV10 at one k-point, without spin. A cell counts as relaxed if no force is over 0.15 eV/Å. A learned potential proposes how the ions follow a strain or a field, and directions in which it slides are pinned. That can leave one cell's modulus a fifth too high. The moduli are Voigt's averages, an upper bound. Neighbours are counted within 1.32 times the cation's usual distance to its three nearest anions, and their means are over the cations. The mean bond length averages each kind of bond's median. The formation energy is from the elements' crystals and molecules, whose runs had their own cutoff and k-meshes, with no correction. The electrons' responses are plain r²SCAN's. The spectrum is of independent electrons on a finer mesh, with the empty bands raised by HSE06's shift. Tauc's line is fitted where α is 30,000 to 200,000 per cm, and no gap is given where it ends well below the cells' lowest transitions. The index is at 633 nm, from ε∞ in a finite field, with that spectrum's dispersion.", "check_against_measurements": {"summary": "Against measurements on dense films and bulk glasses of oxides and oxynitrides, this method's mean error, and its root-mean-square error in a change, were: density 1% low and 5% (45 cases); Young's modulus 18% low and 21% (29 cases); index 1% high and 3% (34 cases); dielectric constant κ 3% low and 37% (76 cases); Tauc gap 13% low and 23% (31 cases, and 1 with no value). Over amorphous materials of all sorts, they were 1% high and 2% for 50 bond lengths, and 1% high and 13% for 53 coordination numbers. No formation energy or thermal conductivity was compared.", "properties": {"density": {"bar": "met", "least_change_taken_as_resolved": "12%"}, "Young's modulus": {"bar": "missed, with an error in a change of 21% (23% among films), against a bar of 11% and 64% for predicting no change", "least_change_taken_as_resolved": "26%"}, "refractive index": {"bar": "missed, with an error in a change of 4.1% among films, against a bar of 3.5% and 19% for predicting no change", "least_change_taken_as_resolved": "7%"}, "dielectric constant κ": {"bar": "missed, with an error in a change of 37% (45% among films), against a bar of 15% and 90% for predicting no change", "least_change_taken_as_resolved": "45%"}, "Tauc gap": {"bar": "missed, with an error in a change of 23%, against a bar of 9% and 39% for predicting no change", "least_change_taken_as_resolved": "26%"}, "mean bond length": {"bar": "missed, with an error in a change of 2.7% among films, against a bar of 2% and 22% for predicting no change", "least_change_taken_as_resolved": "4%"}, "mean coordination number": {"bar": "missed, with an error in a change of 13% (15% among films), against a bar of 10% and 69% for predicting no change", "least_change_taken_as_resolved": "17%"}}}, "atoms_in_the_cell": {"N": 34, "O": 27, "Si": 31, "Zr": 8}, "density_g_per_cm3": 3.553, "youngs_modulus_gpa": 167.924, "mean_coordination": 4.359, "mean_bond_length_angstrom": 1.825, "formation_energy_ev_per_atom": -1.976, "bulk_modulus_gpa": 128.149, "shear_modulus_gpa": 65.513, "failures": [], "structure_from_the_learned_potential": {"cubic_cell_side_angstrom": 10.539, "positions_angstrom": {"N": [[0.135, 0.528, 8.337], [7.624, 4.385, 8.61], [0.525, 6.442, 3.051], [4.91, 3.823, 7.967], [4.281, 4.237, 2.342], [3.815, 9.746, 3.471], [4.268, 4.325, 5.199], [5.596, 4.768, 10.505], [9.737, 8.693, 9.841], [4.072, 7.718, 5.598], [8.87, 5.619, 4.805], [10.333, 4.73, 7.457], [6.848, 3.849, 5.883], [2.246, 6.612, 7.579], [10.202, 7.73, 6.158], [7.559, 10.092, 8.279], [3.986, 6.997, 10.053], [1.763, 9.279, 6.831], [10.059, 3.035, 9.616], [6.198, 2.179, 9.899], [2.919, 7.137, 3.068], [2.752, 1.036, 8.328], [7.614, 9.224, 0.601], [1.794, 3.901, 1.828], [8.411, 2.889, 4.194], [1.91, 9.085, 9.549], [6.92, 7.013, 9.541], [1.265, 9.09, 4.212], [6.504, 4.626, 3.257], [8.903, 2.328, 7.08], [7.275, 7.666, 5.307], [5.851, 6.205, 7.096], [0.557, 0.486, 0.445], [8.368, 7.329, 2.705]], "O": [[0.988, 8.628, 1.538], [8.658, 0.932, 10.26], [3.335, 3.211, 10.202], [1.479, 5.363, 9.749], [6.078, 6.586, 1.412], [10.144, 0.033, 5.772], [7.902, 3.098, 1.272], [5.253, 2.12, 3.871], [8.518, 6.629, 7.485], [7.027, 0.948, 5.849], [5.805, 9.317, 6.497], [1.491, 0.827, 2.998], [5.194, 1.045, 7.64], [10.158, 2.355, 2.061], [3.97, 8.678, 8.058], [6.953, 0.885, 1.677], [9.395, 10.491, 2.499], [0.844, 2.313, 6.341], [5.521, 7.618, 3.47], [2.424, 3.834, 7.378], [2.86, 0.917, 5.228], [6.987, 9.604, 3.256], [9.705, 6.004, 10.251], [9.334, 4.725, 2.332], [3.913, 1.665, 1.464], [4.36, 9.864, 10.393], [1.274, 4.535, 5.066]], "Si": [[2.976, 8.013, 6.921], [7.412, 1.84, 0.392], [1.693, 10.247, 8.241], [6.475, 0.072, 7.176], [0.189, 0.83, 2.071], [2.343, 10.449, 4.059], [5.387, 4.59, 6.491], [5.74, 4.989, 1.732], [1.013, 3.96, 6.54], [5.08, 3.755, 3.84], [4.031, 8.059, 3.91], [6.117, 3.723, 9.221], [3.257, 3.253, 1.293], [5.741, 7.743, 6.189], [10.233, 1.254, 6.842], [8.871, 3.15, 2.61], [0.627, 9.281, 0.099], [8.743, 6.989, 5.89], [8.308, 9.708, 9.634], [1.387, 7.882, 2.952], [3.588, 8.601, 9.645], [0.452, 9.121, 5.726], [7.661, 4.466, 4.524], [7.205, 6.036, 8.207], [9.185, 3.672, 8.196], [7.919, 10.059, 1.99], [9.461, 6.132, 3.283], [5.543, 6.521, 10.373], [7.087, 7.964, 3.658], [7.769, 2.37, 5.787], [10.262, 1.365, 9.766]], "Zr": [[2.271, 5.151, 3.479], [3.233, 5.208, 8.83], [3.475, 2.076, 6.746], [0.271, 6.656, 8.239], [0.271, 4.436, 0.484], [4.269, 1.216, 9.685], [8.368, 7.27, 0.527], [5.076, 0.584, 2.719]]}}, "structure_relaxed_by_dft": {"cubic_cell_side_angstrom": 10.544, "positions_angstrom": {"N": [[0.148, 0.533, 8.343], [7.624, 4.388, 8.608], [0.529, 6.449, 3.055], [4.909, 3.834, 7.977], [4.288, 4.218, 2.333], [3.821, 9.75, 3.469], [4.267, 4.302, 5.207], [5.608, 4.771, 10.519], [9.744, 8.688, 9.842], [4.066, 7.718, 5.597], [8.873, 5.632, 4.814], [10.337, 4.728, 7.466], [6.844, 3.839, 5.878], [2.239, 6.619, 7.595], [10.216, 7.739, 6.166], [7.554, 10.108, 8.285], [3.988, 6.999, 10.077], [1.781, 9.295, 6.831], [10.057, 3.04, 9.623], [6.198, 2.176, 9.905], [2.93, 7.146, 3.041], [2.766, 1.042, 8.342], [7.624, 9.229, 0.601], [1.787, 3.929, 1.831], [8.423, 2.894, 4.2], [1.923, 9.097, 9.565], [6.928, 7.023, 9.545], [1.279, 9.09, 4.215], [6.501, 4.629, 3.268], [8.905, 2.322, 7.086], [7.283, 7.685, 5.318], [5.856, 6.215, 7.093], [0.557, 0.487, 0.444], [8.379, 7.346, 2.717]], "O": [[0.982, 8.634, 1.538], [8.665, 0.932, 10.261], [3.331, 3.238, 10.2], [1.46, 5.36, 9.75], [6.107, 6.586, 1.415], [10.159, 0.03, 5.775], [7.91, 3.098, 1.273], [5.242, 2.104, 3.834], [8.529, 6.633, 7.487], [7.038, 0.941, 5.838], [5.789, 9.332, 6.488], [1.495, 0.836, 3.008], [5.2, 1.063, 7.632], [10.171, 2.361, 2.054], [3.974, 8.674, 8.074], [6.968, 0.879, 1.67], [9.408, 10.504, 2.516], [0.844, 2.314, 6.351], [5.531, 7.63, 3.479], [2.423, 3.848, 7.382], [2.861, 0.924, 5.235], [6.998, 9.615, 3.259], [9.683, 5.996, 10.253], [9.33, 4.731, 2.349], [3.868, 1.667, 1.451], [4.379, 9.869, 10.42], [1.268, 4.534, 5.066]], "Si": [[2.978, 8.013, 6.929], [7.418, 1.84, 0.387], [1.709, 10.257, 8.249], [6.474, 0.076, 7.17], [0.198, 0.831, 2.07], [2.351, 10.455, 4.066], [5.389, 4.591, 6.498], [5.745, 4.985, 1.74], [1.009, 3.964, 6.544], [5.081, 3.74, 3.842], [4.033, 8.062, 3.905], [6.117, 3.724, 9.225], [3.239, 3.257, 1.288], [5.739, 7.751, 6.186], [10.235, 1.25, 6.849], [8.882, 3.149, 2.614], [0.626, 9.285, 0.096], [8.751, 7.004, 5.894], [8.314, 9.711, 9.634], [1.393, 7.886, 2.948], [3.596, 8.605, 9.663], [0.465, 9.129, 5.731], [7.666, 4.472, 4.529], [7.213, 6.046, 8.21], [9.183, 3.671, 8.199], [7.935, 10.061, 1.995], [9.472, 6.141, 3.296], [5.555, 6.53, 10.381], [7.094, 7.977, 3.67], [7.775, 2.368, 5.786], [10.273, 1.369, 9.767]], "Zr": [[2.281, 5.161, 3.491], [3.225, 5.203, 8.854], [3.476, 2.078, 6.752], [0.258, 6.651, 8.25], [0.256, 4.436, 0.489], [4.277, 1.21, 9.695], [8.359, 7.27, 0.542], [5.07, 0.567, 2.671]]}}, "run_times": ["melt and quench on the learned potential PET-MAD-S 1.6 (with VASP's single points, to correct its pressure), 6 runs (100 to 105 atoms): 4,110 to 6,162 s each on 4 vCPUs (AMD EPYC, Intel Xeon).", "r²SCAN+rVV10 relaxation in VASP, 6 runs (100 to 105 atoms): 345 to 491 s each on 16 vCPUs (AMD EPYC).", "r²SCAN response to a field in VASP, 4 runs (100 to 105 atoms): 1,441 to 1,636 s each on 16 vCPUs (AMD EPYC).", "r²SCAN+rVV10 force constants in VASP, 4 runs (100 to 105 atoms): 414 to 566 s each on 16 vCPUs (AMD EPYC, Intel Xeon).", "r²SCAN+rVV10 elastic constants in VASP, 6 runs (100 to 105 atoms): 651 to 5,944 s each on 16 vCPUs (AMD EPYC, Intel Xeon).", "HSE06 levels in VASP, 4 runs (100 to 105 atoms): 132 to 183 s each on 16 vCPUs (AMD EPYC, Intel Xeon).", "r²SCAN optical spectrum in VASP, 4 runs (100 to 105 atoms): 463 to 571 s each on 16 vCPUs (AMD EPYC, Intel Xeon)."]}